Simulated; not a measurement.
{"formula": "Cu2InAlTe4", "space_group": "I-42m", "property": "point defect", "of": {"defect": "In vacancy"}, "method": {"name": "HSE06 supercell at one k-point, with the atoms held where r²SCAN+rVV10 left them after a search in PBEsol, and corrected for its size", "program": "VASP 6.6.1, with our DFT code for the band gap and the permittivities, and pydefect 0.10.1 for the correction"}, "notes": ["Charges from +1 to −3 were calculated, in a supercell of 48 atoms whose images lie 11.4 Å apart. There, at one mean-value k-point, away from Γ, VASP relaxed 25 defect structures with PBEsol, and then, with r²SCAN+rVV10, the best at each charge that the defect held. A relaxation stops, often at its first step in the second functional, once it is predicted to gain under 4 meV more in the first or 8 meV in the second, and that gain is counted. One that runs out of steps may have up to 50 meV left. The size correction (after Kumagai and Oba) uses a static permittivity of 11.5 to 12.0 by axis.", "At a charge of −1 or above, the vacancy's holes can bond the anions around it in many ways. So further starting structures brought those anions together, or moved one towards the empty site. The most promising new structures, if any, were also relaxed in r²SCAN+rVV10, and count where it finds them clearly lower. A still lower one isn't ruled out.", "The remaining notes are on the crystal's structure and ground state.", "r²SCAN+rVV10 puts Cu's and Ag's filled d levels too high, so such a compound's gap is typically 0.6 to 1.1 eV too narrow, and can close.", "With spin–orbit coupling a gap in r²SCAN+rVV10 is usually too narrow, so it needn't be nearer the real one than the gap without."], "caution": "Some of these results are doubtful; see the notes after them.", "values": {"host_band_gap_eV": 1.19, "stable_charges": [0, -1, -2, -3], "further_charges_may_be_stable": true, "transition_levels": [{"charges": "0/-1", "above_valence_band_eV": null, "below_conduction_band_eV": null}, {"charges": "-1/-2", "above_valence_band_eV": null, "below_conduction_band_eV": null}, {"charges": "-2/-3", "above_valence_band_eV": null, "below_conduction_band_eV": null}]}, "structure": {"cell": {"a": 6.1, "c": 12.197}, "sites": [["Cu", "4d", 0, 0.5, 0.25], ["In", "2a", 0, 0, 0], ["Al", "2b", 0, 0, 0.5], ["Te", "8i", 0.2372, 0.2372, 0.3638]], "relaxed_in": "r²SCAN+rVV10", "starting_structure": "a calculated one from the Alexandria database"}, "ground_state": {"method": "r²SCAN+rVV10", "program": "our DFT code", "energy_above_hull_meV_per_atom": 3, "magnetic_order": "none"}, "notes_on_the_results": {"notes": ["VASP then ran HSE06 on five of the defect's structures and on the perfect cell, with the atoms held. Those are the states that were stable in r²SCAN or might become so, and the hybrid hasn't tested any other charge. The valence-band top is the perfect cell's highest level, moved by r²SCAN's step from its k-point to the true top, and the gap of 1.2 eV is HSE06's by our DFT code. These values leave out spin–orbit coupling, which narrows the ground state's gap by 0.16 eV.", "A carrier is widely spread in the hybrid. In so small a cell its exchange with itself and the size correction then make its level too deep, so that isn't settled. In our tests such acceptors came out 0.15 to 0.35 eV deeper than measured.", "As the Fermi level rises through the gap, the defect's charge goes from 0 to −1, then −2, then −3. (0/−1) isn't settled, and came out 0.26 eV above the valence-band top and 0.93 eV below the conduction-band bottom. (−1/−2) isn't settled, and came out 0.52 eV above the valence-band top and 0.67 eV below the conduction-band bottom. (−2/−3) isn't settled, and came out 0.88 eV above the valence-band top and 0.31 eV below the conduction-band bottom. No positive state was found to be stable in the gap (though the crossing (+1/0) lies only 0.12 eV inside the valence band).", "Counting from the valence-band top, the study from r²SCAN+rVV10's energies, in the same gap, has (0/−1) at 0.06 eV; (−1/−2) at 0.37 eV; (−2/−3) at 0.69 eV.", "At a charge of −3, its 4 nearest Te (at first 2.81 Å away) move about 0.25 Å inwards. At a charge of −2, with one unpaired electron and 34% of the atoms' spin on four Te, its 4 nearest Te (at first 2.81 Å away) move about 0.3 Å inwards. At a charge of −1, its 4 nearest Te (at first 2.81 Å away) move about 0.3 Å inwards. At a charge of 0, with one unpaired electron and 52% of the atoms' spin on four Te, its 4 nearest Te (at first 2.81 Å away) move about 0.3 Å inwards.", "At a charge of 0, −1 and −2 a carrier has a wide orbital, which in so small a cell gains up to 0.10 eV too much by exchange with itself, so it may be bound that much less.", "The study in r²SCAN has these doubts, which the hybrid hasn't tested. With the Fermi level at the conduction-band bottom, Cu on In's site and a distant vacancy of Cu together cost 1.2 eV less, so there this vacancy may turn into such a pair.", "In r²SCAN another spin lay about as low at a charge of −1. The hybrid wasn't run with that spin, so such a charge may be more stable than it seems here."], "on_the_method": {"known_error": "This sort of defect wasn't checked systematically, but donors' levels deeper than 0.1 eV were 0.3 eV from measured ones on average, and anion vacancies' 0.5 eV."}}, "run_times": {"this_property": ["Our DFT code, r²SCAN single point, 2 runs (8 atoms): 9 s (75 k-points) and 13 s (200 k-points) on 4 vCPUs (AMD EPYC).", "Our DFT code, r²SCAN single point with band energies, 3 runs (8 atoms): from 9 s (5×5×5 k-mesh, bands at 7 k-points) to 28 s (5×5×5 k-mesh, bands at 70 k-points) on 4 vCPUs, summing to 46 s.", "Our DFT code, HSE06 single point with band energies (8 atoms, 75 k-points, bands at 2 k-points): 67 s on 16 vCPUs (AMD EPYC).", "Our DFT code, r²SCAN DFPT Γ-point phonons, permittivity and Born charges with their ground state (8 atoms, 200 k-points, further k-points of its own for the field's response): 75 s on 16 vCPUs (AMD EPYC).", "pydefect, finite-size charge corrections, 30 runs: 1 to 4 s each on 4 vCPUs, summing to 70 s.", "Its runs, timed or not, include those on the perfect crystal, and the semilocal search for the defect's structures."]}}